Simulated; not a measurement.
{"formula": "CdTiTeO6", "space_group": "P-31c", "property": "electric field gradients and quadrupole couplings", "method": {"name": "r²SCAN", "program": "dft", "known_error": "In our tests on 74 crystals, 83 quadrupole couplings of various elements lay typically 10% from the measured ones, and within 25% four times in five, though small ones can be far off."}, "notes": ["The gradients are for atoms at rest. Vzz is the tensor's principal value of largest size. A coupling is the size of eQVzz/h, for the isotope's tabulated quadrupole moment Q (Stone, IAEA, INDC(NDS)-0833, 2021).", "Spin–orbit coupling is left out, which can move the gradients at and beside Te. In our tests it moved some heavy elements' by next to nothing, and Bi's in Bi₂Se₃ by over half.", "The remaining notes are on the crystal's structure and ground state.", "The gap in r²SCAN is typically 20 to 30% too narrow, by our tests."], "structure": {"cell": {"a": 5.162, "c": 9.61}, "sites": [["Cd", "2b", 0, 0, 0], ["Ti", "2c", "1/3", "2/3", 0.25], ["Te", "2d", "2/3", "1/3", 0.25], ["O", "12i", 0.0059, 0.3727, 0.6401]], "relaxed_in": "r²SCAN", "starting_structure": "a calculated one from the Alexandria database"}, "values": {"sites": {"Cd": {"Vzz_1e21_V_per_m2": -0.58, "asymmetry": 0.0}, "Ti": {"Vzz_1e21_V_per_m2": 2.58, "asymmetry": 0.0, "Vzz_axis": "along c", "isotope": "49Ti", "quadrupole_coupling_size_MHz": 15.4, "highest_NQR_line_MHz": 3.3}, "Te": {"Vzz_1e21_V_per_m2": 2.0, "asymmetry": 0.0}, "O": {"Vzz_1e21_V_per_m2": 9.23, "asymmetry": 0.57, "isotope": "17O", "quadrupole_coupling_size_MHz": 5.72, "highest_NQR_line_MHz": 1.62}}}, "ground_state": {"method": "r²SCAN", "program": "dft", "energy_above_hull_meV_per_atom": 0, "magnetic_order": "none"}, "run_times": {"this_property": ["r²SCAN single point with electric field gradients (18 atoms, 196 k-points): 24 s on 4 vCPUs (Intel Xeon)."]}}